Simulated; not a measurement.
{"formula": "Ba2ZnGa", "space_group": "P2_1/m", "property": "electric field gradients and quadrupole couplings", "method": {"name": "r²SCAN", "program": "dft", "known_error": "In our tests on 74 crystals, none a known magnet or with a U, 83 quadrupole couplings lay typically 10% from the measured ones, but small ones can be far off, and in four salts with nearly degenerate d orbitals Fe's Mössbauer splittings were mostly 1.6 to 3 times too large."}, "notes": ["The gradients are for atoms at rest. Vzz is the tensor's principal value of largest size. A coupling is the size of eQVzz/h, for the isotope's tabulated quadrupole moment Q (Stone, IAEA, INDC(NDS)-0833, 2021). A site's number counts its element's sites in the structure's order.", "The gradients are those of the magnetic state, whose order, uneven filling of the orbitals or slight distortion can give a site a gradient or an asymmetry that the structure's symmetry forbids. Where it makes a site's atoms differ, the largest is given. An NQR line leaves out the hyperfine field of that order, which would split it."], "caution": "Some of these results are doubtful; see the notes after them.", "structure": {"cell": {"a": 6.114, "b": 4.644, "c": 9.793, "beta": 97.8}, "sites": [["Ba", "2e", 0.2246, 0.25, 0.4202], ["Ba", "2e", 0.73, 0.25, 0.9293], ["Zn", "2e", 0.6924, 0.25, 0.2726], ["Ga", "2e", 0.1927, 0.25, 0.7682]], "relaxed_in": "r²SCAN", "starting_structure": "a calculated one from the Alexandria database"}, "values": {"sites": {"Ba1": {"Vzz_1e21_V_per_m2": -5.56, "asymmetry": 0.11, "isotope": "137Ba", "quadrupole_coupling_size_MHz": 31.7, "highest_NQR_line_MHz": 15.9}, "Ba2": {"Vzz_1e21_V_per_m2": -5.6, "asymmetry": 0.74, "isotope": "137Ba", "quadrupole_coupling_size_MHz": 32.0, "highest_NQR_line_MHz": 17.4}, "Zn": {"Vzz_1e21_V_per_m2": -7.47, "asymmetry": 0.35, "isotope": "67Zn", "quadrupole_coupling_size_MHz": 22.0, "highest_NQR_line_MHz": 6.46}, "Ga": {"Vzz_1e21_V_per_m2": 5.49, "asymmetry": 0.84, "Vzz_axis": "at 70° to its shortest bond (to Zn)", "isotope": "69Ga", "quadrupole_coupling_size_MHz": 22.7, "highest_NQR_line_MHz": 12.6}}}, "ground_state": {"method": "r²SCAN", "program": "dft", "energy_above_hull_meV_per_atom": 6, "magnetic_order": "ferromagnetic", "kind_of_order_is_decided_in_this_method": false}, "notes_on_the_results": {"notes": ["By Löwdin's projections, Ga's p orbital along the axis of Vzz holds 0.86 electrons, and the two across it 0.97 each on average. These counts move charge from anions to cations, so they compare only between sites with like neighbours, and to about 0.03 electron. In our tests an imbalance of under 0.2 electron followed the gradient poorly.", "At Ba1, Ba2 and Zn, a coarser mesh of k-points may change the gradient by up to a quarter, or by 0.04 × 10²¹ V/m² where it is small.", "Where the asymmetry is near 1, Vzz's sign and axis say little.", "The remaining notes are on the crystal's structure and ground state.", "Learned potentials relaxed some other structures of this formula and put them higher, and DFT didn't calculate them, so one may still be lower.", "The magnetic order is undecided, since the lowest states are too close to rank with confidence. DFT often gives a metal weak moments that the real one lacks, so this one's may not be real."]}, "run_times": {"this_property": ["r²SCAN single point with electric field gradients, 2 runs (8 atoms, spin-polarised): 86 s (720 k-points) and 3.8 min (1,540 k-points) on 16 vCPUs (AMD EPYC).", "r²SCAN single point (8 atoms, 324 k-points, spin-polarised): 63 s on 16 vCPUs (AMD EPYC).", "Together these used 1.7 vCPU-hours."]}}